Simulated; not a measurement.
{"formula": "MoRh4", "space_group": "I4/m", "property": "electric field gradients and quadrupole couplings", "method": {"name": "r²SCAN", "program": "dft", "known_error": "In our tests on 74 crystals, 83 quadrupole couplings of various elements lay typically 10% from the measured ones, and within 25% four times in five, though small ones can be far off."}, "notes": ["The gradients are for atoms at rest. Vzz is the tensor's principal value of largest size. A coupling is the size of eQVzz/h, for the isotope's tabulated quadrupole moment Q (Stone, IAEA, INDC(NDS)-0833, 2021)."], "caution": "Some of these results are doubtful; see the notes after them.", "values": {"sites": {"Mo": {"Vzz_1e21_V_per_m2": -0.43, "asymmetry": 0.0, "Vzz_axis": "along c", "isotope": "95Mo", "quadrupole_coupling_size_MHz": 0.228, "highest_NQR_line_MHz": 0.069}, "Rh": {"Vzz_1e21_V_per_m2": -2.01, "asymmetry": 0.89}}}, "structure": {"cell": {"a": 6.045, "c": 3.836}, "sites": [["Mo", "2a", 0, 0, 0], ["Rh", "8h", 0.2024, 0.3962, 0]], "relaxed_in": "r²SCAN", "starting_structure": "a calculated one from the Alexandria database"}, "ground_state": {"method": "r²SCAN", "program": "dft", "energy_above_hull_meV_per_atom": 76, "magnetic_order": "none"}, "notes_on_the_results": {"notes": ["By Löwdin's projections, Mo's d orbitals hold 5.12 electrons, and dxy + dx²−y² − (dxz + dyz)/2 − dz² is +0.01, with z along the axis of Vzz. These counts move charge from anions to cations, so they compare only between sites with like neighbours, and to about 0.03 electron. A positive imbalance makes Vzz more positive, but uneven p orbitals, which aren't counted, often outweigh it.", "At Rh, a coarser mesh of k-points may change the gradient by up to a quarter, or by 0.04 × 10²¹ V/m² where it is small.", "Where the asymmetry is near 1, Vzz's sign and axis say little."]}, "run_times": {"this_property": ["r²SCAN single point with electric field gradients (5 atoms, 5,625 k-points): 18 s on 16 vCPUs (Intel Xeon).", "r²SCAN single point with electric field gradients (5 atoms, 2,916 k-points): 23 s on 4 vCPUs (Intel Xeon).", "r²SCAN single point (5 atoms, 1,215 k-points): 11 s on 4 vCPUs (AMD EPYC).", "Together these used 7.1 vCPU-minutes."]}}